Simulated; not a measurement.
{"formula": "YAm5N6", "space_group": "C2/m", "property": "relaxed structure and formation energy", "method": {"name": "r²SCAN", "program": "dft", "known_error": "On compounds of Pa to Cm in our tests, with or without rVV10, it missed over 50 measured formation enthalpies by 0.07 to 0.08 eV per atom and 147 volumes by 2.2% on average."}, "notes": ["DFT took every step of the relaxation. No distortion of lower symmetry was looked for, except any that an order of spins or orbitals brings, so the crystal may be unstable against one.", "The values with spin–orbit coupling rest on a further run, with no atom moved and the spins started along c. All the others leave it out. With Pa to Cm we haven't tested the coupling's effect on the formation energy against measurement, and it can differ much between functionals and between programs.", "The hull is built from a list of measured and predicted phases of these elements, in the same method. Most of those were relaxed by a learned potential and then loosely by DFT, which in a few left the potential's cell as it was.", "In our tests the cohesive energies of 22 transition metals missed by 0.4 eV per atom on average, and a compound carries its elements' errors in proportion.", "In our tests the cohesive energies of Th to Cm missed by up to 1 eV per atom.", "The density takes Am's mass number as 243.", "The states at the Fermi level are averaged over about 0.1 eV.", "A label such as Am1 counts that element's sites, in the structure's order.", "Our list of phases has no other structure of this formula, so none was compared.", "Nearly all the compounds of Am from which the hull is built are copies of like elements' compounds, so a missing competing phase is likelier than usual.", "A partly filled 5f shell has several states in r²SCAN, and a calculation can end in one that is up to 0.1 eV per atom above the lowest, with another gap and another ranking of the magnetic orders. In our tests, r²SCAN's volumes for metals with moments on americium ran from 4 to 15% too large. In our tests against measurement, r²SCAN bound trivalent americium too weakly, by about 0.8 eV for each Am atom, and tetravalent by 0.4. So it can make americium divalent where it really isn't.", "The moments on americium are the spins alone, without the orbital moment. In trivalent americium, the usual kind, the orbital moment cancels the spin, so americium may really have no moment.", "Americium has no stable isotope, so this crystal is radioactive.", "DFT can miss strong correlation in the 5f bands of americium, so the real states at the Fermi level may be quite different.", "r²SCAN can give a metal moments that are too large, or that the real one lacks, and can choose the wrong order."], "caution": "Some of these results are doubtful; see the notes after them.", "structure": {"cell": {"a": 6.103, "b": 10.567, "c": 6.101, "beta": 109.46}, "sites": [["Y", "2a", 0, 0, 0], ["Am", "2d", 0, 0.5, 0.5], ["Am", "4g", 0, 0.3333, 0], ["Am", "4h", 0, 0.1669, 0.5], ["N", "4i", 0.2478, 0, 0.749], ["N", "8j", 0.2487, 0.1663, 0.2483]], "relaxed_in": "r²SCAN", "before_relaxation": {"source": "a guess, made by putting other elements into another crystal's structure, with its cell estimated from like compounds, by learned potentials and a fit to DFT's volumes", "space_group": "C2/m", "cell": {"a": 6.058, "b": 10.491, "c": 6.062, "beta": 109.49}, "sites": [["Y", "2a", 0, 0, 0], ["Am", "2d", 0, 0.5, 0.5], ["Am", "4g", 0, 0.3335, 0], ["Am", "4h", 0, 0.1665, 0.5], ["N", "4i", 0.2503, 0, 0.7498], ["N", "8j", 0.2498, 0.167, 0.2488]]}}, "values": {"formation_energy_eV_per_atom": -1.396, "energy_above_hull_meV_per_atom": 12, "cohesive_energy_eV_per_atom": 5.09, "band_gap_eV": 0.0, "states_at_fermi_level_per_eV_per_atom": 0.82, "unenhanced_sommerfeld_coefficient_mJ_per_K2_per_mol_of_atoms": 1.94, "density_g_per_cm3": 12.43, "volume_Å3_per_atom": 15.46, "magnetic_order": "ferromagnetic", "kind_of_order_is_decided_in_this_method": true, "net_moment_μB_per_formula_unit": 30.0, "formation_energy_with_spin_orbit_eV_per_atom": -1.491, "band_gap_with_spin_orbit_eV": 0.0, "states_at_fermi_level_with_spin_orbit_per_eV_per_atom": 1.1, "dimensions_of_bonding": 3, "is_polar": false, "nearest_neighbours_Å": {"Am–N": 2.48, "Y–N": 2.48}, "neighbours": {"Y": "6 N at 2.48 Å and 12 Am at 3.52 Å [YN₆ octahedron]", "Am1": "6 N at 2.50 Å, 10 Am at 3.52 Å and 2 Y at 3.52 Å [AmN₆ octahedron]", "Am2": "6 N (4 at 2.49 and 2 at 2.50 Å), 9 Am at 3.52 Å and 3 Y at 3.52 Å [AmN₆ octahedron]", "Am3": "6 N (2 at 2.48, 2 at 2.49 and 2 at 2.50 Å), 10 Am (9 at 3.52 and 1 at 3.53 Å) and 2 Y at 3.52 Å [AmN₆ octahedron]", "N1": "1 Y at 2.48 Å and 5 Am (2 at 2.48 and 3 at 2.50 Å)", "N2": "1 Y at 2.48 Å and 5 Am (3 at 2.49 and 2 at 2.50 Å)"}, "lowest_mixture_of_other_formulas": [{"formula": "AmN", "space_group": "Fm-3m", "share_of_atoms": 0.833, "formation_energy_eV_per_atom": -1.298, "structure_is_by_analogy": true}, {"formula": "YN", "space_group": "Fm-3m", "share_of_atoms": 0.167, "formation_energy_eV_per_atom": -1.959, "structure_is_from": "the Materials Project"}], "energy_above_that_mixture_meV_per_atom": 12}, "notes_on_the_results": {"notes": ["Through its 6 N, Y shares edges with 12 Am, and corners with 6 Am. Through their 6 N, Am1 and Am3 each share edges with 2 Y and 10 Am, and corners with 2 Y and 4 Am (Am–N–Am 179 to 180°). Through its 6 N, Am2 shares edges with 3 Y and 9 Am, and corners with 6 Am (Am–N–Am 179 to 180°).", "The formation energy is relative to hcp Y (ferromagnetic in r²SCAN, unlike the real metal; the moments lower that metal by about 40 meV per Y atom), distorted double hcp Am (antiferromagnetic in r²SCAN, unlike the real metal) and N₂ molecules.", "The relaxed crystal is itself among the listed phases, one built by analogy with a form of YPu₅N₆.", "Spin–orbit coupling's change in the states at the Fermi level is so large that it may come from a sharp peak in the density of states, and is then unreliable."]}, "run_times": {"relaxation_and_ground_state": ["r²SCAN single point (12 atoms, 60 k-points, spin-polarised): 79 s on 4 vCPUs (Intel Xeon).", "r²SCAN single point, 33 runs (spin-polarised): from 19 s (12 atoms, 192 k-points, light settings) to 13 min (24 atoms, 256 k-points) on 16 vCPUs, summing to 1.8 h.", "r²SCAN relaxation, 4 runs (spin-polarised): from 3.5 min (12 atoms, 6×6×6 k-mesh, 8 steps) to 26 min (24 atoms, 108 k-points, 11 steps) on 16 vCPUs (Intel Xeon), summing to 67 min.", "r²SCAN single point with band energies, 3 runs (12 atoms, 8×8×8 k-mesh, spin-polarised): from 95 s (bands at 17 k-points) to 3.0 min (bands at 354 k-points) on 16 vCPUs (Intel Xeon), summing to 6.8 min.", "r²SCAN single point with density of states (12 atoms, 5×5×5 k-mesh, 10×10×10 k-mesh for the density of states, spin-polarised): 29 s on 16 vCPUs (AMD EPYC).", "r²SCAN+SOC single point with density of states (12 atoms, 5×5×5 k-mesh, 10×10×10 k-mesh for the density of states): 5.4 min on 16 vCPUs (Intel Xeon).", "Together these used 50 vCPU-hours."]}}